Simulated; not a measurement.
{"series": "Ions by the loss of H from CHI2X, in the gas", "what_changes": "the ligand X", "about": "These values are gathered from the members' own records, and the series may have further members that aren't given here. A pair of members is compared in the methods that have both. The methods disagree on it if two put it in opposite orders, each by more than any stated margin, and it's otherwise too close to tell if one is within that margin. Signs are counted likewise. A percentage is null where the mean size is within the margin. Agreement between methods doesn't show that they're right.", "quantities": [{"quantity": "the threshold at 0 K of dissociative attachment, with the electron on what is lost, in eV", "methods_and_checks": ["A threshold is the least energy that an electron has to bring for the parts at rest, with no barrier or resonance calculated, and a negative one means that the step gives out energy. Single points in PySCF, in a triple-zeta basis with diffuse functions (quadruple zeta for CCSD(T)), on ωB97X-D3(BJ) structures, with a shared spin–orbit shift and, unless the value is vertical, zero-point energy. A member may never have been made. Each ion has the lowest form that any start reached. Other isomers weren't searched for, and may lie lower. Thresholds of attachment aren't checked against measurements."], "members": [{"member": "e⁻ + CHFI2 → CFI2 + H⁻ (X = F)", "ωB97M-V": 3.26, "PBE0-D3(BJ)": 3.25, "r²SCAN-D4": 3.08, "B2GP-PLYP-D3(BJ)": 3.42, "CCSD(T)": 3.28}, {"member": "e⁻ + CHClI2 → CClI2 + H⁻ (X = Cl)", "ωB97M-V": 3.14, "PBE0-D3(BJ)": 3.12, "r²SCAN-D4": 2.96, "B2GP-PLYP-D3(BJ)": 3.3, "CCSD(T)": 3.16}, {"member": "e⁻ + CHBrI2 → CBrI2 + H⁻ (X = Br)", "ωB97M-V": 3.16, "PBE0-D3(BJ)": 3.14, "r²SCAN-D4": 2.98, "B2GP-PLYP-D3(BJ)": 3.31, "CCSD(T)": 3.17}], "agreement": {"margin": 0.05, "all methods": {"on_each_member's_sign": {"agree": 3, "disagree": 0}, "on_each_pair's_order": {"agree": 2, "disagree": 0, "too_close_to_tell": 1}}, "PBE0-D3(BJ) against ωB97M-V": {"on_each_member's_sign": {"agree": 3, "disagree": 0}, "on_each_pair's_order": {"agree": 2, "disagree": 0, "too_close_to_tell": 1}, "mean_difference": -0.0167, "mean_absolute_difference_as_percent_of_the_mean_size": 0.5, "mean_absolute_difference_in_changes_between_members_as_percent_of_their_mean_size": 8.3}, "r²SCAN-D4 against ωB97M-V": {"on_each_member's_sign": {"agree": 3, "disagree": 0}, "on_each_pair's_order": {"agree": 2, "disagree": 0, "too_close_to_tell": 1}, "mean_difference": -0.18, "mean_absolute_difference_as_percent_of_the_mean_size": 5.6, "mean_absolute_difference_in_changes_between_members_as_percent_of_their_mean_size": 0.0}, "B2GP-PLYP-D3(BJ) against ωB97M-V": {"on_each_member's_sign": {"agree": 3, "disagree": 0}, "on_each_pair's_order": {"agree": 2, "disagree": 0, "too_close_to_tell": 1}, "mean_difference": 0.157, "mean_absolute_difference_as_percent_of_the_mean_size": 4.9, "mean_absolute_difference_in_changes_between_members_as_percent_of_their_mean_size": 8.3}, "CCSD(T) against ωB97M-V": {"on_each_member's_sign": {"agree": 3, "disagree": 0}, "on_each_pair's_order": {"agree": 2, "disagree": 0, "too_close_to_tell": 1}, "mean_difference": 0.0167, "mean_absolute_difference_as_percent_of_the_mean_size": 0.5, "mean_absolute_difference_in_changes_between_members_as_percent_of_their_mean_size": 8.3}}}, {"quantity": "the threshold at 0 K of dissociative ionisation, in eV", "methods_and_checks": ["A threshold is the least energy that an electron has to bring for the parts at rest, with no barrier or resonance calculated, and a negative one means that the step gives out energy. Single points in PySCF, in a triple-zeta basis with diffuse functions (quadruple zeta for CCSD(T)), on ωB97X-D3(BJ) structures, with a shared spin–orbit shift and, unless the value is vertical, zero-point energy. A member may never have been made. Each ion has the lowest form that any start reached. Other isomers weren't searched for, and may lie lower. The check that follows covers only the members that are marked as within it. On 16 measured thresholds of dissociative ionisation (of halomethanes, three hydrides and three carbonyls), ωB97M-V is off by a mean of 0.25 eV (2.1%), which passes the limit of 3% that was set beforehand, as do its trends."], "members": [{"member": "e⁻ + CHFI2 → CFI2⁺ + H + 2 e⁻ (X = F)", "note": "It's within the check.", "ωB97M-V": 11.68, "PBE0-D3(BJ)": 11.54, "r²SCAN-D4": 11.45, "B2GP-PLYP-D3(BJ)": 11.52, "CCSD(T)": 11.65}, {"member": "e⁻ + CHClI2 → CClI2⁺ + H + 2 e⁻ (X = Cl)", "note": "It's within the check.", "ωB97M-V": 11.54, "PBE0-D3(BJ)": 11.34, "r²SCAN-D4": 11.23, "B2GP-PLYP-D3(BJ)": 11.33, "CCSD(T)": 11.5}, {"member": "e⁻ + CHBrI2 → CBrI2⁺ + H + 2 e⁻ (X = Br)", "note": "It's within the check.", "ωB97M-V": 11.52, "PBE0-D3(BJ)": 11.31, "r²SCAN-D4": 11.19, "B2GP-PLYP-D3(BJ)": 11.28, "CCSD(T)": 11.46}], "agreement": {"margin": 0.05, "all methods": {"on_each_member's_sign": {"agree": 3, "disagree": 0}, "on_each_pair's_order": {"agree": 2, "disagree": 0, "too_close_to_tell": 1}}, "PBE0-D3(BJ) against ωB97M-V": {"on_each_member's_sign": {"agree": 3, "disagree": 0}, "on_each_pair's_order": {"agree": 2, "disagree": 0, "too_close_to_tell": 1}, "mean_difference": -0.183, "mean_absolute_difference_as_percent_of_the_mean_size": 1.6, "mean_absolute_difference_in_changes_between_members_as_percent_of_their_mean_size": 43.7}, "r²SCAN-D4 against ωB97M-V": {"on_each_member's_sign": {"agree": 3, "disagree": 0}, "on_each_pair's_order": {"agree": 2, "disagree": 0, "too_close_to_tell": 1}, "mean_difference": -0.29, "mean_absolute_difference_as_percent_of_the_mean_size": 2.5, "mean_absolute_difference_in_changes_between_members_as_percent_of_their_mean_size": 62.5}, "B2GP-PLYP-D3(BJ) against ωB97M-V": {"on_each_member's_sign": {"agree": 3, "disagree": 0}, "on_each_pair's_order": {"agree": 2, "disagree": 0, "too_close_to_tell": 1}, "mean_difference": -0.203, "mean_absolute_difference_as_percent_of_the_mean_size": 1.8, "mean_absolute_difference_in_changes_between_members_as_percent_of_their_mean_size": 50.0}, "CCSD(T) against ωB97M-V": {"on_each_member's_sign": {"agree": 3, "disagree": 0}, "on_each_pair's_order": {"agree": 2, "disagree": 0, "too_close_to_tell": 1}, "mean_difference": -0.0433, "mean_absolute_difference_as_percent_of_the_mean_size": 0.4, "mean_absolute_difference_in_changes_between_members_as_percent_of_their_mean_size": 18.7}}}, {"quantity": "the threshold at 0 K of dissociative attachment, with the electron on what remains, in eV", "methods_and_checks": ["A threshold is the least energy that an electron has to bring for the parts at rest, with no barrier or resonance calculated, and a negative one means that the step gives out energy. Single points in PySCF, in a triple-zeta basis with diffuse functions (quadruple zeta for CCSD(T)), on ωB97X-D3(BJ) structures, with a shared spin–orbit shift and, unless the value is vertical, zero-point energy. A member may never have been made. Each ion has the lowest form that any start reached. Other isomers weren't searched for, and may lie lower. Thresholds of attachment aren't checked against measurements."], "members": [{"member": "e⁻ + CHFI2 → CFI2⁻ + H (X = F)", "ωB97M-V": 1.55, "PBE0-D3(BJ)": 1.47, "r²SCAN-D4": 1.29, "B2GP-PLYP-D3(BJ)": 1.51, "CCSD(T)": 1.49}, {"member": "e⁻ + CHClI2 → CClI2⁻ + H (X = Cl)", "ωB97M-V": 1.63, "PBE0-D3(BJ)": 1.52, "r²SCAN-D4": 1.36, "B2GP-PLYP-D3(BJ)": 1.55, "CCSD(T)": 1.52}, {"member": "e⁻ + CHBrI2 → CBrI2⁻ + H (X = Br)", "ωB97M-V": 1.58, "PBE0-D3(BJ)": 1.45, "r²SCAN-D4": 1.29, "B2GP-PLYP-D3(BJ)": 1.48, "CCSD(T)": 1.45}], "agreement": {"margin": 0.05, "all methods": {"on_each_member's_sign": {"agree": 3, "disagree": 0}, "on_each_pair's_order": {"agree": 0, "disagree": 0, "too_close_to_tell": 3}}, "PBE0-D3(BJ) against ωB97M-V": {"on_each_member's_sign": {"agree": 3, "disagree": 0}, "on_each_pair's_order": {"agree": 0, "disagree": 0, "too_close_to_tell": 3}, "mean_difference": -0.107, "mean_absolute_difference_as_percent_of_the_mean_size": 6.7, "mean_absolute_difference_in_changes_between_members_as_percent_of_their_mean_size": 62.5}, "r²SCAN-D4 against ωB97M-V": {"on_each_member's_sign": {"agree": 3, "disagree": 0}, "on_each_pair's_order": {"agree": 1, "disagree": 0, "too_close_to_tell": 2}, "mean_difference": -0.273, "mean_absolute_difference_as_percent_of_the_mean_size": 17.2, "mean_absolute_difference_in_changes_between_members_as_percent_of_their_mean_size": 37.5}, "B2GP-PLYP-D3(BJ) against ωB97M-V": {"on_each_member's_sign": {"agree": 3, "disagree": 0}, "on_each_pair's_order": {"agree": 0, "disagree": 0, "too_close_to_tell": 3}, "mean_difference": -0.0733, "mean_absolute_difference_as_percent_of_the_mean_size": 4.6, "mean_absolute_difference_in_changes_between_members_as_percent_of_their_mean_size": 75.0}, "CCSD(T) against ωB97M-V": {"on_each_member's_sign": {"agree": 3, "disagree": 0}, "on_each_pair's_order": {"agree": 0, "disagree": 0, "too_close_to_tell": 3}, "mean_difference": -0.1, "mean_absolute_difference_as_percent_of_the_mean_size": 6.3, "mean_absolute_difference_in_changes_between_members_as_percent_of_their_mean_size": 87.5}}}]}